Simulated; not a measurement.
{"formula": "NaSCN", "space_group": "Pnma", "property": "electronic permittivity and Born charges", "method": {"name": "HSE06 perturbation theory, with the ions held, on the structure from r²SCAN", "program": "dft", "known_error": "In our tests of HSE06 on 19 crystals without moments, the electronic permittivity was typically 2% from the measured one, and at worst 35% too low."}, "notes": ["The indices and the reflectance, at normal incidence, hold well below the gap and above the vibrations, and the polarisability is by Clausius and Mossotti's relation. A single permittivity is a mean over directions, and the single index and the reflectance follow from the mean electronic permittivity. The principal indices are listed lowest first, and the birefringence is their spread.", "Tensors have x along a and y in the plane of a and b, and a Born tensor is that of the atom at its site's listed position, with a row for each direction of the field.", "The structure's stability wasn't tested in HSE06.", "The remaining notes are on the crystal's structure and ground state.", "The gap in r²SCAN is typically 20 to 30% too narrow, by our tests."], "caution": "The crystal's structure or ground state is in some doubt; see the notes after the results.", "structure": {"cell": {"a": 13.343, "b": 4.019, "c": 5.614}, "sites": [["Na", "4c", 0.1047, 0.25, 0.0597], ["C", "4c", 0.3844, 0.25, 0.1244], ["N", "4c", 0.4338, 0.25, 0.2985], ["S", "4c", 0.3145, 0.25, 0.8867]], "relaxed_in": "r²SCAN", "starting_structure": "a measured one from the Crystallography Open Database"}, "values": {"electronic_permittivity": 2.63, "refractive_index": 1.62, "principal_refractive_indices": [1.502, 1.611, 1.744], "birefringence": 0.242, "reflectance_below_the_gap": 0.056, "electronic_polarisability_Å3_per_formula_unit": 6.33, "electronic_permittivity_tensor": [[2.6, 0, 0], [0, 2.26, 0], [0, 0, 3.04]], "born_charges_e": [{"site": "Na", "mean": 1.2, "tensor": [[1.18, 0, -0.22], [0, 1.09, 0], [0.23, 0, 1.34]]}, {"site": "C", "mean": 0.8, "tensor": [[0.86, 0, 1.17], [0, -0.1, 0], [1.14, 0, 1.65]]}, {"site": "N", "mean": -1.23, "tensor": [[-1.25, 0, -0.8], [0, -0.61, 0], [-0.53, 0, -1.84]]}, {"site": "S", "mean": -0.77, "tensor": [[-0.78, 0, -0.43], [0, -0.38, 0], [-0.36, 0, -1.15]]}]}, "ground_state": {"method": "r²SCAN", "program": "dft", "energy_above_hull_meV_per_atom": 60, "magnetic_order": "none"}, "notes_on_the_results": {"notes": ["The remaining notes are on the crystal's structure and ground state.", "Learned potentials relaxed some other structures of this formula and put them higher, and DFT didn't calculate them, so one may still be lower."]}, "run_times": {"this_property": ["HSE06 single point (16 atoms, 12 k-points): 8 s on 16 vCPUs (AMD EPYC).", "HSE06 DFPT permittivity and Born charges with their ground state (16 atoms, 12 k-points): 3.0 min on 16 vCPUs (AMD EPYC).", "Together these used 50 vCPU-minutes."]}}